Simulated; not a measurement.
{"formula": "Rb3AcV2O8", "space_group": "P-3m1", "property": "relaxed structure and formation energy", "method": {"name": "r²SCAN", "program": "dft", "known_error": "On oxides and halides in our tests, it missed measured formation enthalpies by 0.07 eV per atom and volumes by 1% on average."}, "notes": ["A learned potential took the relaxation's first steps, and DFT finished it. No distortion of lower symmetry was looked for, except any that an order of spins or orbitals brings, so the crystal may be unstable against one.", "The values with spin–orbit coupling rest on a further run, with no atom moved. All the others leave it out.", "The hull is built from a list of measured and predicted phases of these elements, in the same method. Most of those were relaxed by a learned potential and then loosely by DFT, which in a few left the potential's cell as it was.", "In our tests the cohesive energies of 22 transition metals missed by 0.4 eV per atom on average, and a compound carries its elements' errors in proportion.", "A label such as Rb1 counts that element's sites, in the structure's order.", "The formation energy is relative to bcc Rb, fcc Ac, bcc V and O₂ molecules.", "Our list of phases has no other structure of this formula, so none was compared.", "Actinium has no stable isotope, so this crystal is radioactive.", "In a chromate or an alkali metal's vanadate, the gap in r²SCAN can be too wide, as four were by 15 to 23% in our tests."], "values": {"formation_energy_eV_per_atom": -2.753, "energy_above_hull_meV_per_atom": 0, "cohesive_energy_eV_per_atom": 5.46, "band_gap_eV": 4.02, "gap_is_direct": true, "least_direct_gap_eV": 4.02, "density_g_per_cm3": 4.39, "volume_Å3_per_atom": 19.26, "magnetic_order": "none", "formation_energy_with_spin_orbit_eV_per_atom": -2.753, "band_gap_with_spin_orbit_eV": 3.95, "least_direct_gap_with_spin_orbit_eV": 3.95, "dimensions_of_bonding": 3, "is_polar": false, "nearest_neighbours_Å": {"V–O": 1.65, "Ac–O": 2.47, "Rb–O": 2.69}, "neighbours": {"Rb1": "12 O (6 at 3.19 and 6 at 3.60 Å)", "Rb2": "10 O (1 at 2.69, 6 at 3.12 and 3 at 3.51 Å) [3 more O at 4.19 Å]", "Ac": "6 O at 2.47 Å [AcO₆ octahedron, angles 87 to 93°]", "V": "4 O (1 at 1.65 and 3 at 1.74 Å) [VO₄ tetrahedron]", "O1": "1 V at 1.65 Å and 4 Rb (1 at 2.69 and 3 at 3.60 Å)", "O2": "1 V at 1.74 Å, 1 Ac at 2.47 Å and 4 Rb (2 at 3.12, 1 at 3.19 and 1 at 3.51 Å)"}, "shortest_distances_of_other_pairs_Å": {"Rb–V": 3.63, "Rb–Ac": 3.93}, "lowest_mixture_of_other_formulas": [{"formula": "Rb3VO4", "space_group": "Pnma", "share_of_atoms": 0.571, "formation_energy_eV_per_atom": -2.35, "structure_is_from": "Alexandria"}, {"formula": "AcVO4", "space_group": "I4_1/amd", "share_of_atoms": 0.429, "formation_energy_eV_per_atom": -3.292, "structure_is_by_analogy": true}], "energy_above_that_mixture_meV_per_atom": 0}, "structure": {"cell": {"a": 6.221, "c": 8.044}, "sites": [["Rb", "1a", 0, 0, 0], ["Rb", "2d", "1/3", "2/3", 0.3005], ["Ac", "1b", 0, 0, 0.5], ["V", "2d", "1/3", "2/3", 0.7616], ["O", "2d", "1/3", "2/3", 0.9666], ["O", "6i", 0.182, 0.818, 0.6872]], "relaxed_in": "r²SCAN", "before_relaxation": {"source": "a calculated one from the Alexandria database", "space_group": "P-3m1", "cell": {"a": 6.304, "c": 8.224}, "sites": [["Rb", "1a", 0, 0, 0], ["Rb", "2d", "1/3", "2/3", 0.2906], ["Ac", "1b", 0, 0, 0.5], ["V", "2d", "1/3", "2/3", 0.7558], ["O", "2d", "1/3", "2/3", 0.9608], ["O", "6i", 0.1808, 0.8192, 0.6829]]}}, "notes_on_the_results": {"notes": ["Through its 6 O, Ac shares corners with 6 V. Through its 4 O, V shares corners with 3 Ac. That count leaves out Rb.", "The relaxed crystal is itself among the listed phases, one built by analogy with a form of Rb₃YV₂O₈.", "No moments survive from a start with parallel spins.", "The band gap is direct, at Γ. The valence bands are as high at M, to within 0.01 eV."]}, "run_times": {"relaxation_and_ground_state": ["The learned potential PET-OMat, first guess at the structure, which DFT may not use (14 atoms): 9 s on 4 vCPUs (Intel Xeon).", "r²SCAN single point, 3 runs (14 atoms): from 15 s (36 k-points) to 56 s (36 k-points, spin-polarised) on 4 vCPUs (Intel Xeon), summing to 90 s.", "r²SCAN relaxation (14 atoms, 36 k-points, 6 steps): 89 s on 4 vCPUs (Intel Xeon).", "r²SCAN single point with band energies, 2 runs (14 atoms, 36 k-points): 28 s (bands at 21 k-points) and 35 s (bands at 46 k-points) on 4 vCPUs (Intel Xeon).", "r²SCAN+SOC single point with band energies (14 atoms, 36 k-points, bands at 8 k-points): 34 s on 16 vCPUs (Intel Xeon).", "Together these used 26 vCPU-minutes."]}}